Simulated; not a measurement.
{"formula": "KPbAs", "space_group": "P6_3mc", "property": "effective masses", "method": {"name": "r²SCAN+rVV10 without spin–orbit coupling or phonons, as the bare bands' conductivity masses, averaged over each edge's carriers at 300 K", "program": "The DFT code and BoltzTraP2 26.3.1"}, "notes": ["A carrier's mass is the harmonic mean over directions.", "The distance to the next band is the least at one k-point, among the states within 0.1 eV of the edge.", "Spin–orbit coupling on its heavy atoms can change the masses markedly.", "Coordinates of k are in the reciprocal axes of the conventional cell.", "The remaining notes are on the crystal's structure and ground state.", "The ground state's two gaps alone don't show whether spin–orbit coupling has inverted the bands.", "Without spin–orbit coupling, the gap in r²SCAN+rVV10 of a compound of Pb, Bi or Po can be far wider than the real one, as it is in PbTe and Bi₂Te₃.", "With spin–orbit coupling a gap in r²SCAN+rVV10 is usually too narrow, unless the bands are inverted, so it needn't be nearer the real one than the gap without."], "caution": "Some of these results are doubtful; see the notes after them.", "values": {"electron_mass_mₑ": 0.26, "electron_masses_by_direction_mₑ": {"in the ab plane": 0.21, "along c": 0.46}, "electron_density_of_states_mass_mₑ": 0.27, "effective_density_of_conduction_states_at_300_K_per_cm3": 3.6e+18, "conduction_bottom_at": "Γ", "distance_to_the_next_conduction_band_eV": 0.28, "hole_mass_mₑ": 0.44, "hole_masses_by_direction_mₑ": {"in the ab plane": 0.66, "along c": 0.27}, "hole_density_of_states_mass_mₑ": 1.5, "effective_density_of_valence_states_at_300_K_per_cm3": 4.5e+19, "valence_top_at": "near k = (0.06, 0.04, 0)", "distance_to_the_next_valence_band_eV": 0.57}, "structure": {"cell": {"a": 4.272, "c": 12.326}, "sites": [["K", "2b", "1/3", "2/3", 0], ["Pb", "2a", 0, 0, 0.2204], ["As", "2b", "1/3", "2/3", 0.3306]], "relaxed_in": "r²SCAN+rVV10", "starting_structure": "a calculated one from the Alexandria database"}, "ground_state": {"method": "r²SCAN+rVV10", "program": "dft", "energy_above_hull_meV_per_atom": 0, "magnetic_order": "none"}, "notes_on_the_results": {"notes": ["Spin–orbit coupling may invert these bands, which would make these masses false."], "on_the_method": {"known_error": "Spin–orbit coupling takes much of this crystal's gap, so these masses can be far off, which our tests don't cover."}}, "run_times": {"this_property": ["r²SCAN+rVV10 single point with band energies, 3 runs (6 atoms, 192 k-points): from 12 s (bands at 1 k-point) to 19 s (bands at 22 k-points) on 4 vCPUs (Intel Xeon), summing to 50 s.", "r²SCAN+rVV10 single point with band energies, 4 runs (6 atoms, 192 k-points): from 6 s (bands at 122 k-points) to 22 s (bands at 320 k-points) on 16 vCPUs, summing to 41 s.", "BoltzTraP2, band interpolation and Boltzmann transport (6 atoms, 3 bands, 265 irreducible k-points): 19 s on 4 vCPUs (Intel Xeon).", "Together these used 16 vCPU-minutes."]}}